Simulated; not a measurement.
{"formula": "Y10Si6B", "space_group": "P-31m", "property": "electric field gradients and quadrupole couplings", "method": {"name": "r²SCAN", "program": "dft", "known_error": "These runs use the DFT code's usual PAW data, as the ground state did."}, "notes": ["The gradients are for atoms at rest. Vzz is the tensor's principal value of largest size. A coupling is the size of eQVzz/h, for the isotope's tabulated quadrupole moment Q (Stone, IAEA, INDC(NDS)-0833, 2021). A site's number counts its element's sites in the structure's order.", "The gradients are those of the magnetic state, whose order, uneven filling of the orbitals or slight distortion can give a site a gradient or an asymmetry that the structure's symmetry forbids. Where it makes a site's atoms differ, the largest is given. An NQR line leaves out the hyperfine field of that order, which would split it."], "caution": "Some of these results are doubtful; see the notes after them.", "values": {"sites": {"Y1": {"Vzz_1e21_V_per_m2": 1.53, "asymmetry": 0.0}, "Y2": {"Vzz_1e21_V_per_m2": -0.88, "asymmetry": 0.0}, "Y3": {"Vzz_1e21_V_per_m2": 8.86, "asymmetry": 0.56}, "Si": {"Vzz_1e21_V_per_m2": 3.2, "asymmetry": 0.02}, "B": {"Vzz_1e21_V_per_m2": -0.11, "asymmetry": 0.0, "Vzz_axis": "along c", "isotope": "11B", "quadrupole_coupling_size_MHz": 0.11, "highest_NQR_line_MHz": 0.055}}}, "structure": {"cell": {"a": 8.513, "c": 6.448}, "sites": [["Y", "2c", "1/3", "2/3", 0], ["Y", "2d", "1/3", "2/3", 0.5], ["Y", "6k", 0.2433, 0, 0.2314], ["Si", "6k", 0.3957, 0, 0.7527], ["B", "1a", 0, 0, 0]], "relaxed_in": "r²SCAN", "starting_structure": "a calculated one from the Materials Project"}, "ground_state": {"method": "r²SCAN", "program": "dft", "energy_above_hull_meV_per_atom": 65, "magnetic_order": "ferromagnetic", "kind_of_order_is_decided_in_this_method": false}, "notes_on_the_results": {"notes": ["By Löwdin's projections in the DFT code, B's p orbital along the axis of Vzz holds 0.96 electrons, and the two across it 0.87 each on average. These counts move charge from anions to cations, so they compare only between sites with like neighbours, and to about 0.03 electron. In our tests an imbalance of under 0.2 electron followed the gradient poorly.", "At Y1, Y2, Y3 and Si, a coarser mesh of k-points may change the gradient by up to a quarter, or by 0.04 × 10²¹ V/m² where it is small.", "The remaining notes are on the crystal's structure and ground state.", "The magnetic order is undecided, since no order with opposed spins was tried. DFT often gives a metal weak moments that the real one lacks, so this one's may not be real."]}, "run_times": {"this_property": ["r²SCAN single point with electric field gradients (17 atoms, 640 k-points, spin-polarised): 2.2 min on 16 vCPUs (Intel Xeon).", "r²SCAN single point with electric field gradients on a coarser k-mesh as a check (17 atoms, 288 k-points, spin-polarised): 5.8 min on 4 vCPUs (Intel Xeon).", "r²SCAN single point, 2 runs (17 atoms, 288 k-points, spin-polarised): 65 to 75 s each on 16 vCPUs (AMD EPYC).", "Together these used 96 vCPU-minutes."]}}